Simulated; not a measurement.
{"formula": "SrGaF5", "space_group": "I4/m", "property": "Bader charges", "method": {"name": "r²SCAN, with Bader's analysis of the density", "program": "our DFT code", "known_error": "In our tests on over 100 crystals, our DFT code's and VASP's mean charges of an element differed by 0.01 e in the median, and by about 0.3 e at most, in perchlorates, where our DFT code's match a calculation with all the electrons."}, "notes": ["A Bader charge is not an oxidation state: in a salt it's usually smaller, and in an alloy it also counts how the atoms share the space.", "Our own script averages the atoms' charges, and gives any maximum of the density on a bond between two like atoms of a non-metal or metalloid to those atoms.", "The remaining notes are on the crystal's structure and ground state.", "The gap of a halide in r²SCAN is typically 25 to 35% too narrow, by our tests."], "values": {"mean_charges_e": {"Sr": 1.77, "Ga": 2.22, "F": -0.8}, "mean_basin_volumes_Å3": {"Sr": 17.3, "Ga": 6.3, "F": 14.3}}, "structure": {"cell": {"a": 14.389, "c": 7.348}, "sites": [["Sr", "8h", 0.0494, 0.2231, 0], ["Sr", "8h", 0.2538, 0.4312, 0], ["Ga", "4c", 0, 0.5, 0], ["Ga", "4e", 0, 0, 0.2519], ["Ga", "8h", 0.1851, 0.6673, 0], ["F", "2a", 0, 0, 0], ["F", "2b", 0, 0, 0.5], ["F", "4d", 0, 0.5, 0.25], ["F", "8h", 0.0663, 0.3872, 0], ["F", "8h", 0.1209, 0.5488, 0], ["F", "8h", 0.2253, 0.2585, 0], ["F", "16i", 0.0411, 0.8766, 0.2408], ["F", "16i", 0.0986, 0.7092, 0.1748], ["F", "16i", 0.1058, 0.2398, 0.3254]], "relaxed_in": "r²SCAN", "starting_structure": "a calculated one from the Materials Project"}, "ground_state": {"method": "r²SCAN", "program": "our DFT code", "energy_above_hull_meV_per_atom": 25, "magnetic_order": "none"}, "notes_on_the_results": {"notes": ["The remaining notes are on the crystal's structure and ground state.", "The crystal's relaxation began in space group I4 with 56 atoms in the primitive cell, and ended within 0.03 Å of the higher symmetry of space group I4/m.", "The crystal lies 25 meV per atom above another structure of this formula, one built by analogy with a form of SrAlF₅, in space group P2_1/c."]}, "run_times": {"this_property": ["Our DFT code, r²SCAN single point with Bader charges (56 atoms, 48 k-points): 78 s on 16 vCPUs (Intel Xeon)."]}}